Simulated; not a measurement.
{"formula": "SrMgGe", "space_group": "Pnma", "property": "point defect", "of": {"defect": "Sr vacancy"}, "method": {"name": "HSE06 supercell at one k-point, with the atoms held where r²SCAN left them after a search in PBEsol, and corrected for its size", "program": "VASP 6.6.1, with our DFT code for the band gap and the permittivities, and pydefect 0.10.1 for the correction", "known_error": "This sort of defect wasn't checked systematically, but donors' levels deeper than 0.1 eV were 0.3 eV from measured ones on average, and anion vacancies' 0.5 eV."}, "notes": ["Charges from +2 to −2 were calculated, in a supercell of 48 atoms whose images lie 11.6 Å apart. There, at one mean-value k-point, away from Γ, VASP relaxed 19 defect structures with PBEsol, and then, with r²SCAN, the best at each charge that the defect held. A relaxation stops, often at its first step in the second functional, once it is predicted to gain under 4 meV more in the first or 8 meV in the second, and that gain is counted. One that runs out of steps may have up to 50 meV left. The size correction (after Kumagai and Oba) uses a static permittivity of 23 to 31 by axis, from our DFT code's perturbation theory with r²SCAN. That functional gives this crystal a direct gap of only 0.32 eV, so the permittivity is a rough one, from a coarse k-mesh that avoids the points of high symmetry.", "At a charge of 0 or above, the vacancy's holes can bond the anions around it in many ways. So further starting structures brought those anions together, or moved one towards the empty site. The most promising new structures, if any, were also relaxed in r²SCAN, and count where it finds them clearly lower. A still lower one isn't ruled out.", "A shallow level's depth isn't the hybrid's own, since the model takes its mass and permittivity from the study in r²SCAN.", "The remaining notes are on the crystal's structure and ground state.", "A real form can lie above another if it is made at high pressure or temperature. DFT can also misrank two forms, as r²SCAN puts rutile above anatase, and hcp Co above bcc."], "caution": "Some of these results are doubtful; see the notes after them.", "structure": {"cell": {"a": 7.842, "b": 4.605, "c": 8.567}, "sites": [["Sr", "4c", 0.0151, 0.25, 0.1834], ["Mg", "4c", 0.1413, 0.25, 0.5629], ["Ge", "4c", 0.2803, 0.25, 0.8914]], "relaxed_in": "r²SCAN", "starting_structure": "a calculated one from the Materials Project"}, "values": {"host_band_gap_eV": 0.39, "stable_charges": [0, -1, -2], "transition_levels": [{"charges": "0/-1", "above_valence_band_eV": 0.0, "below_conduction_band_eV": 0.39, "kind": "shallow acceptor"}, {"charges": "-1/-2", "above_valence_band_eV": 0.03, "below_conduction_band_eV": 0.36, "kind": "shallow acceptor"}]}, "ground_state": {"method": "r²SCAN", "program": "our DFT code", "energy_above_hull_meV_per_atom": 11, "magnetic_order": "none"}, "notes_on_the_results": {"notes": ["VASP then ran HSE06 on two of the defect's structures and on the perfect cell, with the atoms held. Those are the states that were stable in r²SCAN or might become so, and the hybrid hasn't tested any other charge. The valence-band top is the perfect cell's highest level, moved by r²SCAN's step from its k-point to the true top, and the gap of 0.4 eV is HSE06's by our DFT code.", "As the Fermi level rises through the gap, the defect's charge goes from 0 to −1, then −2. (0/−1) is shallow: no deeper state of its hole was found, and a hydrogen-like model with a calculated band mass of 0.42 free-electron masses binds it by under 0.01 eV. (−1/−2) is shallow: no deeper state of its hole was found, and a hydrogen-like model with a calculated band mass of 0.42 free-electron masses binds it by roughly 0.032 eV. No positive state was found to be stable in the gap.", "Counting from the valence-band top, the study from r²SCAN's energies, in the same gap, has (0/−1) shallow, under 0.01 eV from the valence-band top by a hydrogen-like model; (−1/−2) shallow, about 0.032 eV from the valence-band top by a hydrogen-like model.", "At a charge of −2, its 5 nearest Ge (at first 3.25 to 3.33 Å away) move about 0.1 Å outwards, its 6 nearest Mg (at first 3.40 to 3.69 Å away) move about 0.15 Å inwards, and its 2 nearest Sr (at first 3.90 Å away) move about 0.2 Å inwards.", "In HSE06 some of the charge is in a band at a charge of −1, so that state is left out.", "These further numbers aren't settled. A state at a charge of −1 isn't counted, since some of the charge is in a band. If it is counted, then by HSE06's own states, at −1 and −2, (−1/−2) lies 0.06 eV above the valence-band top. The energy of so spread a hole depends on the cell. At its one k-point, the perfect crystal's highest filled level lies 0.29 eV below the valence-band top, and the hole gains up to 0.11 eV by exchange with itself.", "The remaining notes are on the crystal's structure and ground state.", "The crystal lies 11 meV per atom above another structure of this formula, one built by analogy with a form of BaMgGe, in space group P4/nmm.", "In r²SCAN, a gap as narrow as this crystal's is often half the real one, or less."]}, "run_times": {"this_property": ["Our DFT code, r²SCAN single point (12 atoms, 45 k-points): 9 s on 4 vCPUs (AMD EPYC).", "Our DFT code, HSE06 single point with band energies (12 atoms, 54 k-points, bands at 4 k-points): 85 s on 16 vCPUs (AMD EPYC).", "Our DFT code, r²SCAN single point with band energies (12 atoms, 72 k-points, bands at 4 k-points): 10 s on 4 vCPUs (AMD EPYC).", "Our DFT code, r²SCAN DFPT permittivity and Born charges with their ground state (12 atoms, 45 k-points): 1.7 min on 16 vCPUs (AMD EPYC).", "Our DFT code, r²SCAN DFPT Γ-point phonons with their ground state (12 atoms, 45 k-points): 11 min on 16 vCPUs (AMD EPYC).", "pydefect, finite-size charge corrections, 18 runs: 2 to 4 s each on 4 vCPUs, summing to 47 s.", "Its runs, timed or not, include those on the perfect crystal, and the semilocal search for the defect's structures."]}}